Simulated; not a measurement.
{"formula": "RhTe6I3", "space_group": "R-3c", "property": "electric field gradients and quadrupole couplings", "method": {"name": "r²SCAN+rVV10", "program": "dft", "known_error": "In our tests on 74 crystals, 83 quadrupole couplings of various elements lay typically 10% from the measured ones, and within 25% four times in five, though small ones can be far off."}, "notes": ["The gradients are for atoms at rest. Vzz is the tensor's principal value of largest size. A coupling is the size of eQVzz/h, for the isotope's tabulated quadrupole moment Q (Stone, IAEA, INDC(NDS)-0833, 2021).", "Spin–orbit coupling is left out, which can move the gradients at and beside Te and I. In our tests it moved some heavy elements' by next to nothing, and Bi's in Bi₂Se₃ by over half.", "The remaining notes are on the crystal's structure and ground state.", "Without spin–orbit coupling, a narrow gap in r²SCAN+rVV10 of a compound of Sb, Te, Hg or Tl can be too wide as well as too narrow.", "With spin–orbit coupling a gap in r²SCAN+rVV10 is usually too narrow, so it needn't be nearer the real one than the gap without."], "caution": "The crystal's structure or ground state is in some doubt; see the notes after the results.", "structure": {"cell": {"a": 15.436, "c": 9.989}, "sites": [["Rh", "6a", 0, 0, 0.25], ["Te", "36f", 0.0679, 0.1635, 0.095], ["I", "18e", 0.7319, 0, 0.25]], "relaxed_in": "r²SCAN+rVV10", "starting_structure": "a calculated one from the Materials Project"}, "values": {"sites": {"Rh": {"Vzz_1e21_V_per_m2": -0.12, "asymmetry": 0.0}, "Te": {"Vzz_1e21_V_per_m2": 50.3, "asymmetry": 0.61}, "I": {"Vzz_1e21_V_per_m2": -36.7, "asymmetry": 0.23, "Vzz_axis": "at 87° to its shortest bond (to Te)", "isotope": "127I", "quadrupole_coupling_size_MHz": 611, "highest_NQR_line_MHz": 181}}}, "ground_state": {"method": "r²SCAN+rVV10", "program": "dft", "energy_above_hull_meV_per_atom": 0, "magnetic_order": "none"}, "notes_on_the_results": {"notes": ["By Löwdin's projections, I's p orbital along the axis of Vzz holds 1.95 electrons, and the two across it 1.66 each on average. These counts move charge from anions to cations, so they compare only between sites with like neighbours, and to about 0.03 electron. In our tests such counts followed large changes of a gradient, but not always those of about 10%.", "The remaining notes are on the crystal's structure and ground state.", "The ground state's band edges weren't searched for again with spin–orbit coupling, so its gap with that may be too wide."]}, "run_times": {"this_property": ["r²SCAN+rVV10 single point with electric field gradients (20 atoms, 4×4×4 k-mesh): 17 s on 16 vCPUs (AMD EPYC).", "r²SCAN+rVV10 single point (20 atoms, 4×4×4 k-mesh): 22 s on 16 vCPUs (AMD EPYC).", "Together these used 10 vCPU-minutes."]}}